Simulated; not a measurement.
{"formula": "LaVO4", "space_group": "P2_1/c", "property": "the optical frequencies, with the atoms that move in each", "method": {"name": "lattice dynamics at Γ, starting from the crystal as relaxed in RPBE", "program": "our DFT code", "run_in": "RPBE", "as_run": ["Our DFT code calculated the vibrations at Γ by perturbation theory in RPBE, for the relaxed crystal."], "in_general": "The harmonic frequencies at the zone centre of the primitive cell are calculated in the ground state's own method and magnetic order, for a metal or an insulator. They leave out the longitudinal shift, anharmonicity and the rest of the zone, so they can't show that a crystal is stable. Against 15 or more crystals' measurements, r²SCAN's and HSE06's highest frequency was typically 2 or 3% off, more if soft. Our DFT code gives the force constants, or VASP the forces on displaced atoms, from which our own scripts take them. The scripts impose the crystal's symmetry and the acoustic sum rule, and find the modes."}, "notes": ["Our DFT code calculated the vibrations at Γ by perturbation theory in RPBE, for the relaxed crystal."], "structure": {"cell": {"a": 6.826, "b": 7.413, "c": 8.585, "beta": 125.3}, "sites": [["La", "4e", 0.186, 0.1525, 0.2824], ["V", "4e", 0.3114, 0.6616, 0.1993], ["O", "4e", 0.1179, 0.6567, 0.6166], ["O", "4e", 0.1734, 0.0027, 0.7501], ["O", "4e", 0.3487, 0.5993, 0.0254], ["O", "4e", 0.3962, 0.2141, 0.1181]], "relaxed_in": "RPBE", "starting_structure": "a measured one from the Crystallography Open Database"}, "values": {"lowest_optical_vibration_at_Γ_in_cm⁻¹": 62, "highest_vibration_at_Γ_without_the_longitudinal_shift_in_cm⁻¹": 847}, "notes_on_the_results": {"notes": ["Optical vibrations at Γ in cm⁻¹, each with the element that has the largest share of its kinetic energy: 62 (85% La), 66 (75% La), 71 (81% La), 74 (62% La), 82 (85% La), 85 (87% La), 90 (84% La), 91 (90% La), 101 (52% La), 116 (80% O), 116 (45% La), 118 (50% O), 119 (51% La), 126 (40% O), 127 (60% O), 133 (48% O), 142 (73% O), 143 (84% O), 145 (43% La), 147 (41% O), 156 (75% O), 163 (64% O), 165 (56% O), 170 (79% O), 171 (83% O), 188 (82% O), 194 (88% O), 197 (60% O), 205 (94% O), 213 (87% O), 220 (80% O), 226 (95% O), 231 (96% O), 281 (86% O), 282 (95% O), 296 (86% O), 299 (95% O), 316 (93% O), 316 (87% O), 327 (87% O), 328 (95% O), 342 (94% O), 343 (95% O), 358 (96% O), 367 (84% O), 376 (89% O), 379 (90% O), 398 (80% O), 403 (91% O), 409 (74% O), 411 (92% O), 414 (78% O), 455 (80% O), 732 (65% O), 734 (64% O), 745 (63% O), 748 (65% O), 755 (67% O), 755 (64% O), 769 (68% O), 786 (69% O), 791 (68% O), 800 (75% O), 802 (69% O), 820 (98% O), 824 (84% O), 833 (88% O), 835 (98% O), 847 (79% O). In a polar crystal these are the transverse frequencies.", "Each element's frequency in cm⁻¹, if one of its atoms moved in every primitive cell, all in step, with the other atoms held, as a root mean square over sites and directions: La 109, V 491 and O 460. The root mean square of all the frequencies at Γ, with the three acoustic ones as zero, is 428 cm⁻¹."]}, "run_times": {"this_calculation": ["Our DFT code, RPBE DFPT Γ-point phonons with their ground state (24 atoms, 30 k-points): 41 s on 16 vCPUs (AMD EPYC)."]}}